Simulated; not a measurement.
{"formula": "UFe4P12", "space_group": "Im-3", "property": "phonon spectrum", "method": {"name": "harmonic phonons by finite displacements in r²SCAN", "program": "The DFT code for the forces and phonopy 4.13 for the interpolation, with our own scripts for the force constants and sums"}, "notes": ["The force constants are from frozen waves at 5 distinct wavevectors, on a superlattice that is at least 13 Å across.", "Its magnetic state has less symmetry than its space group, as has any distortion that comes with it, which can split modes, and where it makes two kinds of one named point, the softer is listed.", "The optical frequencies at Γ are without the shift of the longitudinal modes.", "The zone's boundary is listed only where a wave doubles the cell.", "The dispersion's lines are in the reciprocal axes of the conventional cell, and run from Γ up to the wave that doubles the primitive cell. A point with * is interpolated, which is least sure for the lowest branches, and can make a real mode imaginary. At ζ = 0 the longitudinal modes have their shift for that direction. The moments make some equivalent directions unlike. Each line is only one of those, and its indices don't say which.", "A negative frequency is an imaginary one.", "The vibrations are calculated without spin–orbit coupling, which can shift them with such heavy atoms.", "The remaining notes are on the crystal's structure and ground state.", "A partly filled 5f shell has several states in r²SCAN, and a calculation can end in one that is up to 0.1 eV per atom above the lowest, with another gap and another ranking of the magnetic orders.", "The ground state's moments on uranium are the spins alone, without the orbital moments that spin–orbit coupling brings. The real moments on uranium, and their order, may be quite different, or they may vanish.", "r²SCAN can choose the wrong magnetic order, or give one to a crystal that really has none."], "caution": "Some of these results are doubtful; see the notes after them.", "structure": {"cell": {"a": 7.746}, "sites": [["U", "2a", 0, 0, 0], ["Fe", "8c", 0.25, 0.25, 0.25], ["P", "24g", 0, 0.1511, 0.35]], "relaxed_in": "r²SCAN", "starting_structure": "a calculated one from the Materials Project"}, "values": {"has_imaginary_modes": null, "most_imaginary_frequency_cm-1": null, "most_imaginary_at": null, "highest_frequency_cm-1": null, "optical_frequencies_at_gamma_cm-1": null, "highest_longitudinal_frequency_at_gamma_cm-1": null, "frequencies_at_zone_boundary_cm-1": null, "dispersion_cm-1": null, "density_of_states": null, "mean_frequency_cm-1": null, "zero_point_energy_meV_per_atom": null, "vibrational_entropy_J_per_K_mol_atoms": null, "isochoric_heat_capacity_J_per_K_mol_atoms": null}, "ground_state": {"method": "r²SCAN", "program": "dft", "energy_above_hull_meV_per_atom": 0, "magnetic_order": "ferromagnetic", "kind_of_order_is_decided_in_this_method": false}, "notes_on_the_results": {"notes": ["Harmonic force constants are symmetric, but those from this crystal's frozen waves depart from that by up to 1.4 eV/Å², where under 0.01 is usual. So the waves' forces are unsound, perhaps because the electrons didn't keep one state as the atoms moved, and they don't show whether the crystal would distort. None of the spectrum's numbers counts as a value.", "The LO–TO splitting is from Born charges and ε∞ found by perturbation theory with PBEsol+U, on the crystal as relaxed in PBEsol+U, with a U of 3.5 eV on Fe and 4 eV on uranium, so the longitudinal modes and the highest frequency are less sure than the rest.", "There are imaginary modes at 1 of the 5 wavevectors that were calculated. The lowest calculated mode is 248i cm⁻¹ at N. It has 92% of its kinetic energy on P, and moves the atoms mostly across the wavevector. P moves furthest.", "The sums over the modes don't count as values, since they need every mode to be real. With every imaginary mode, which is 0.6% of all, taken as a real one of the same size, the sums over the zone give a mean frequency of 313 cm⁻¹, a zero-point energy of 58.2 meV per atom, and at 298 K an entropy of 19.1 and a heat capacity of 20.4 J/(K·mol of atoms).", "In a magnet with a gap, an imaginary mode of over half the spectrum's highest frequency may mean that the electrons' calculated state is itself unstable, or nearly so, to another order of charges or orbitals. Its size may then be far off, and it needn't show that the real crystal distorts.", "The forces are those of its calculated ferromagnetic order at 0 K.", "The remaining notes are on the crystal's structure and ground state.", "In r²SCAN, a gap as narrow as this crystal's is often half the real one, or less."], "on_the_method": {"known_error": "This calculation's forces are unsound, so the errors that the method had in our tests don't apply to it."}}, "run_times": {"this_property": ["r²SCAN single point, 58 runs (spin-polarised): from 31 s (17 atoms, 6×6×6 k-mesh) to 15 min (34 atoms, 108 k-points) on 16 vCPUs (AMD EPYC), summing to 8.1 h.", "r²SCAN single point, 15 runs (34 atoms, 108 k-points, spin-polarised): 6.8 to 16 min each on 32 vCPUs (AMD EPYC), summing to 2.9 h.", "r²SCAN single point, with its SCF unconverged, 11 runs (34 atoms, 108 k-points, spin-polarised): 12 to 15 min each on 16 vCPUs (AMD EPYC), summing to 2.5 h.", "PBEsol+U single point, 4 runs (34 atoms, spin-polarised): from 28 s (30 k-points) to 98 s (128 k-points) on 16 vCPUs (AMD EPYC), summing to 3.4 min.", "PBEsol+U single point (17 atoms, 192 k-points, spin-polarised): 59 s on 4 vCPUs (AMD EPYC).", "PBEsol+U search for the lowest filling of the orbitals (34 atoms, 9 k-points, spin-polarised, light settings): 3.5 min on 4 vCPUs (AMD EPYC).", "PBEsol+U relaxation (34 atoms, 48 k-points, spin-polarised, 6 steps): 3.0 min on 16 vCPUs (AMD EPYC).", "PBEsol+U single point with band energies, 3 runs (17 atoms, 192 k-points, spin-polarised): from 14 s (bands at 47 k-points) to 26 s (bands at 109 k-points) on 16 vCPUs (AMD EPYC), summing to 58 s.", "PBEsol+U DFPT permittivity and Born charges with their ground state (17 atoms, 192 k-points, 896-point k-mesh for the field's response in a reduced basis, spin-polarised): 8.6 min on 32 vCPUs (AMD EPYC).", "phonopy, phonon spectrum and thermal properties from given force constants (17 atoms): 4 s on 4 vCPUs (AMD EPYC).", "phonopy, phonon density of states from given force constants (17 atoms): 3 s on 4 vCPUs (AMD EPYC).", "phonopy, phonon dispersion from given force constants (17 atoms): 2 s on 4 vCPUs (AMD EPYC).", "Together these used 268 vCPU-hours."]}}